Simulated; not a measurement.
{"formula": "Cs3Pa2UAs6", "space_group": "C2/m", "property": "effective masses", "method": {"name": "r²SCAN+rVV10 without spin–orbit coupling or phonons, as the bare bands' conductivity masses, averaged over each edge's carriers at 300 K", "program": "The DFT code and BoltzTraP2 26.3.1"}, "notes": ["A carrier's mass is the harmonic mean over directions.", "The distance to the next band is the least at one k-point, among the states within 0.1 eV of the edge.", "The moments are held in their order, which a real crystal may have lost at 300 K. Another order, even of nearly the same energy, can halve or double a heavy mass.", "Values are capped at 50 mₑ. A heavier mass is only rough, and the interpolation's noise can make it far too light.", "In reality an actinide's 5f bands are much changed by spin–orbit coupling and by correlation, which are left out, so the figures for any edge that is made of them are only a rough guide.", "The remaining notes are on the crystal's structure and ground state.", "Few compounds of Pa have been made, so a missing competing phase is likelier than usual.", "A partly filled 5f shell has several states in r²SCAN, and a calculation can end in one that is up to 0.1 eV per atom above the lowest, with another gap and another ranking of the magnetic orders.", "The ground state's moments on uranium are the spins alone, without the orbital moments that spin–orbit coupling brings. The real moments on uranium, and their order, may be quite different, or they may vanish.", "r²SCAN+rVV10 can choose the wrong magnetic order, or give one to a crystal that really has none."], "caution": "Some of these results are doubtful; see the notes after them.", "values": {"electron_mass_mₑ": 16, "electron_masses_by_direction_mₑ": {"along b": 11, "along a": 11, "normal to the ab plane": "over 50"}, "electron_density_of_states_mass_mₑ": 13, "effective_density_of_conduction_states_at_300_K_per_cm3": 1.1e+21, "distance_to_the_next_conduction_band_of_its_spin_eV": 0.0, "hole_mass_mₑ": 2.2, "hole_masses_by_direction_mₑ": {"along a": 1.4, "along b": 1.8, "normal to the ab plane": 9.0}, "hole_density_of_states_mass_mₑ": 4.7, "effective_density_of_valence_states_at_300_K_per_cm3": 2.6e+20, "distance_to_the_next_valence_band_of_its_spin_eV": 0.04}, "structure": {"cell": {"a": 7.391, "b": 12.802, "c": 8.658, "beta": 106.53}, "sites": [["Cs", "2a", 0, 0, 0], ["Cs", "4g", 0, 0.333, 0], ["Pa", "4h", 0, 0.1667, 0.5], ["U", "2d", 0, 0.5, 0.5], ["As", "4i", 0.2254, 0, 0.6717], ["As", "8j", 0.2231, 0.3341, 0.6716]], "relaxed_in": "r²SCAN+rVV10", "starting_structure": "a calculated one from the Alexandria database"}, "ground_state": {"method": "r²SCAN+rVV10", "program": "dft", "energy_above_hull_meV_per_atom": 23, "magnetic_order": "antiferromagnetic", "kind_of_order_is_decided_in_this_method": false}, "notes_on_the_results": {"notes": ["Electrons: 10.8 mₑ along b, 10.8 along a and over 2800 normal to the ab plane, with a harmonic mean of 16.1. Their density-of-states mass, with all bands and valleys, is 12.7 mₑ. At the edge's own wavevector, the next band of its spin lies 0.11 eV higher. Among the states within 0.1 eV of the edge, that vertical distance falls to zero.", "HSE06 puts a band edge in another valley, so the masses may differ from these.", "The magnetic cell is twice as large as the crystal's primitive cell. That folds the bands, so the next band can be the same one, brought from another wavevector.", "The remaining notes are on the crystal's structure and ground state.", "The magnetic order is undecided, since the lowest states are too close to rank with confidence.", "The gap depends on the order: in r²SCAN+rVV10 and on the same k-points, another state, with a net moment of 1.0 μB per formula unit, has a gap that is 0.06 eV narrower.", "The ground state's band edges weren't searched for again with spin–orbit coupling, so its gap with that may be too wide.", "At its size, the gap in r²SCAN+rVV10 is typically 20 to 40% too narrow, by our tests, and can be under half the real one."], "on_the_method": {"known_error": "We have no test on magnets or on bands as narrow as its electrons', whose masses depend strongly on the functional, and whose real carriers often hop as small polarons."}}, "run_times": {"this_property": ["r²SCAN+rVV10 single point with band energies, 6 runs (24 atoms, 50 k-points, spin-polarised): from 29 s (bands at 27 k-points) to 15 min (bands at 320 k-points) on 16 vCPUs, summing to 40 min.", "BoltzTraP2, band interpolation and Boltzmann transport (24 atoms, 32 bands, 452 irreducible k-points): 6 s on 4 vCPUs (AMD EPYC).", "Together these used 11 vCPU-hours."]}}